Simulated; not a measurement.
{"formula": "RhPt3In", "space_group": "Cmcm", "property": "plasma frequency and Fermi velocity", "method": {"name": "r²SCAN", "program": "The DFT code and BoltzTraP2 26.3.1", "known_error": "In our tests on 28 metals, its plasma frequencies missed the measured ones by 13% in the median and were mostly too high, most of all in the magnets Fe and FeSn, at 1.7 and 2.6 times the measured."}, "notes": ["BoltzTraP2 interpolated the bands from 2160 irreducible k-points. The sums over the Fermi surface are at 300 K, without spin–orbit coupling. The plasma frequency is Drude's, unscreened. All electrons are taken to have one mean free path λ, which isn't calculated. Correlations that make electrons heavier are left out.", "These are the figures of the magnetic order that is given, and can change much with that order.", "The remaining notes are on the crystal's structure and ground state.", "The magnetic orders were compared without spin–orbit coupling, which is strong on Rh, and can change which is lowest.", "r²SCAN can give a metal moments that are too large, or that the real one lacks, and can choose the wrong order."], "values": {"plasma_frequency_eV": 3.4, "rms_fermi_velocity_1e5_m_per_s": 3.11, "resistivity_times_mean_free_path_1e-16_ohm_m2": 15.3, "lowest_plasma_frequency_eV": 1.84, "highest_plasma_frequency_eV": 4.09, "resistivity_times_mean_free_path_along_best_axis_1e-16_ohm_m2": 10.8, "resistivity_times_mean_free_path_along_worst_axis_1e-16_ohm_m2": 44.2}, "structure": {"cell": {"a": 3.957, "b": 19.992, "c": 3.981}, "sites": [["Rh", "4c", 0, 0.1505, 0.25], ["Pt", "4c", 0, 0.5514, 0.25], ["Pt", "4c", 0, 0.7492, 0.25], ["Pt", "4c", 0, 0.951, 0.25], ["In", "4c", 0, 0.3515, 0.25]], "relaxed_in": "r²SCAN", "starting_structure": "a calculated one from the Alexandria database"}, "ground_state": {"method": "r²SCAN", "program": "dft", "energy_above_hull_meV_per_atom": 59, "magnetic_order": "antiferromagnetic"}, "notes_on_the_results": {"notes": ["The plasma frequency is 4.09 eV along c, 3.82 along a and 1.84 along b, with a root mean square of 3.40. On their own k-mesh, these sums have 0.72 states per eV and atom at the Fermi level.", "The resistivity times λ is 10.8 × 10⁻¹⁶ Ω m² along c, 12.4 along a and 44.2 along b, with a harmonic mean of 15.3.", "The remaining notes are on the crystal's structure and ground state.", "Spin–orbit coupling takes the ground state's largest spin moment from 0.50 to 0.33 μB."]}, "run_times": {"this_property": ["r²SCAN single point with band energies, 24 runs (20 atoms, 280 k-points, spin-polarised): from 49 s (bands at 160 k-points) to 3.9 min (bands at 270 k-points) on 16 vCPUs, summing to 49 min.", "BoltzTraP2, band interpolation and Boltzmann transport, 5 runs (20 atoms, 32 bands): from 8 s (60 irreducible k-points) to 56 s (2,160 irreducible k-points) on 4 vCPUs (AMD EPYC), summing to 1.7 min.", "Together these used 13 vCPU-hours."]}}